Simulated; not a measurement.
{"formula": "La2Ru3Sn5", "space_group": "Ibam", "property": "Mössbauer parameters", "of": {"nucleus": "119Sn"}, "method": {"name": "r²SCAN", "program": "dft", "known_error": "In our tests its isomer shifts missed 27 measured ones by 0.12 mm/s on average, and its splittings were typically a quarter off, and too large for tin(II)."}, "notes": ["The parameters are for atoms at rest. Velocities are for the γ ray of 23.87 keV. The splitting has the sign of eQVzz, for the excited level's tabulated quadrupole moment Q of −132 mb (Stone, IAEA, INDC(NDS)-0833, 2021). A site's number counts its element's sites in the structure's order.", "The isomer shift is against CaSnO₃ or SnO₂, from the density at the nucleus by a straight line that is fitted to the measured shifts of 27 sites. How well it ranks similar crystals hasn't been tested.", "Spin–orbit coupling is left out, which can move the gradients at and beside Sn. In our tests it moved some heavy elements' by next to nothing, and Bi's in Bi₂Se₃ by over half."], "values": {"sites": {"Sn1": {"isomer_shift_mm_per_s": 1.77, "quadrupole_splitting_mm_per_s": 1.84, "Vzz_1e21_V_per_m2": -22.1, "asymmetry": 0.17, "Vzz_axis": "along b"}, "Sn2": {"isomer_shift_mm_per_s": 1.81, "quadrupole_splitting_mm_per_s": -1.32, "Vzz_1e21_V_per_m2": 15.2, "asymmetry": 0.53, "Vzz_axis": "at 68° to its shortest bond (to Ru)"}, "Sn3": {"isomer_shift_mm_per_s": 1.85, "quadrupole_splitting_mm_per_s": 1.99, "Vzz_1e21_V_per_m2": -22.5, "asymmetry": 0.64, "Vzz_axis": "at 14° to its shortest bond (to Ru)"}}, "mean_isomer_shift_mm_per_s": 1.82}, "structure": {"cell": {"a": 10.688, "b": 13.44, "c": 6.266}, "sites": [["La", "8j", 0.2259, 0.3539, 0], ["Ru", "4a", 0, 0, 0.25], ["Ru", "8j", 0.0926, 0.6466, 0], ["Sn", "4b", 0.5, 0, 0.25], ["Sn", "8g", 0, 0.2099, 0.25], ["Sn", "8j", 0.1768, 0.0814, 0]], "relaxed_in": "r²SCAN", "starting_structure": "a guess, made by putting other elements into another crystal's structure, and relaxing or resizing it with learned potentials"}, "ground_state": {"method": "r²SCAN", "program": "dft", "energy_above_hull_meV_per_atom": 4, "magnetic_order": "none"}, "notes_on_the_results": {"notes": ["By Löwdin's projections, Sn1's valence shell holds 1.35 s and 2.65 p electrons, of which the p orbital along the axis of Vzz holds 1.02 electrons, and the two across it 0.81 each on average; Sn2's valence shell holds 1.32 s and 2.71 p electrons, of which the p orbital along the axis of Vzz holds 0.79 electrons, and the two across it 0.96 each on average; Sn3's valence shell holds 1.34 s and 2.69 p electrons, of which the p orbital along the axis of Vzz holds 1.03 electrons, and the two across it 0.83 each on average. These counts move charge from anions to cations, so they compare only between sites with like neighbours, and to about 0.03 electron. In our tests such counts followed large changes of a gradient, but not always those of about 10%. In a few test crystals an s electron was worth about +3.6 mm/s of shift, and a p electron −0.4."]}, "run_times": {"this_property": ["r²SCAN single point with electric field gradients, 2 runs (20 atoms): 20 s (256 k-points) and 21 s (432 k-points) on 16 vCPUs (AMD EPYC).", "r²SCAN single point (20 atoms, 256 k-points): 41 s on 16 vCPUs (Intel Xeon).", "Together these used 22 vCPU-minutes."]}}